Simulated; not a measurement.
{"formula": "Sr6BiSb2As", "space_group": "P2_1/c", "property": "spin–orbit splittings at the band edges", "method": {"name": "r²SCAN with spin–orbit coupling", "program": "dft", "known_error": "In our tests on 11 semiconductors with no atom heavier than tellurium, r²SCAN's split-off energies were typically 5% under the measured ones (in Carrier and Wei, arXiv:cond-mat/0403409), while its gaps are usually too narrow, and its spin splittings have had only one test against measurement (Sakano et al., arXiv:1205.3005)."}, "notes": ["The bands, and so the gap, were made self-consistent with spin–orbit coupling, with no atom moved.", "The crystal has an inversion, which with time reversal keeps every level twofold, so no band's spins are split.", "Coordinates of k are in the reciprocal axes of the conventional cell.", "The remaining notes are on the crystal's structure and ground state.", "Without spin–orbit coupling, the gap in r²SCAN+rVV10 of a compound of Pb, Bi or Po can be far wider than the real one, as it is in PbTe and Bi₂Te₃.", "With spin–orbit coupling a gap in r²SCAN+rVV10 is usually too narrow, so it needn't be nearer the real one than the gap without."], "values": {"r²SCAN_gap_without_the_coupling_eV": 1.08, "r²SCAN_gap_with_the_coupling_eV": 0.88, "valence_top_at": "zone-boundary point k = (0.5, 0.5, −0.5)", "conduction_bottom_at": "Γ", "valence_spin_splitting_meV": 0, "valence_spin_splitting_coefficient_α_eV_Å": 0, "conduction_spin_splitting_meV": 0, "conduction_spin_splitting_coefficient_α_eV_Å": 0}, "structure": {"cell": {"a": 8.055, "b": 8.63, "c": 13.895, "beta": 124.68}, "sites": [["Sr", "4e", 0.1277, 0.1787, 0.4353], ["Sr", "4e", 0.2441, 0.6994, 0.4213], ["Sr", "4e", 0.4072, 0.0766, 0.2587], ["Bi", "2a", 0, 0, 0], ["Sb", "4e", 0.2193, 0.0778, 0.745], ["As", "2d", 0.5, 0, 0.5]], "relaxed_in": "r²SCAN+rVV10", "starting_structure": "a calculated one from the Alexandria database"}, "ground_state": {"method": "r²SCAN+rVV10", "program": "dft", "energy_above_hull_meV_per_atom": 70, "magnetic_order": "none"}, "notes_on_the_results": {"notes": ["Without the coupling, neither edge is a threefold level that lies clear of the other bands, so no split-off energy is given."]}, "run_times": {"this_property": ["r²SCAN single point (20 atoms, 12 k-points): 18 s on 4 vCPUs (AMD EPYC).", "r²SCAN single point (20 atoms, 60 k-points): 14 s on 16 vCPUs (AMD EPYC).", "r²SCAN single point with band energies, 2 runs (20 atoms, 12 k-points): 13 s (bands at 27 k-points) and 25 s (bands at 55 k-points) on 16 vCPUs (AMD EPYC).", "r²SCAN+SOC single point with band energies (20 atoms, 12 k-points, with a search for the band edges over many further k-points): 32 s on 16 vCPUs (AMD EPYC).", "Together these used 24 vCPU-minutes."]}}